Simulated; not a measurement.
{"formula": "PbUF7", "space_group": "P-1", "property": "magnetic ground state among collinear orders", "method": {"name": "r²SCAN+rVV10", "program": "dft", "known_error": "On compounds of Ce, Yb and the actinides in our tests, it told rightly whether a magnet has a net moment or is an antiferromagnet in 29 of 41, and gave moments to 30 of 43 that have no magnetic order. Its competing phases and elements may have used any of our builds. Put on one zero, their energies agreed within 0.13 meV per atom in nine of ten, but about one magnetic run in fifty ended in another state."}, "notes": ["The moments are spins alone, and a site's is that within a sphere whose radius is about 0.4 of its atom's shortest bond.", "The values with spin–orbit coupling rest on a further run, with no atom moved and the spins started along c. All the others leave it out. A small change in an actinide's spin doesn't show that the coupling matters little.", "A partly filled 5f shell has several states in r²SCAN, and a calculation can end in one that is up to 0.1 eV per atom above the lowest, with another gap and another ranking of the magnetic orders. In our tests against measurement, r²SCAN bound uranium's fluorides and chlorides too strongly, by 0.06 to 0.24 eV per atom, and most at its highest valences.", "The moments on uranium are the spins alone, without the orbital moment, which opposes the spin and is usually as large or larger. The real moments on uranium, and their order, may be quite different, or they may vanish.", "r²SCAN puts the filled 5f levels of uranium too high and the empty ones too low, so the real gap may be much wider than r²SCAN's, as it was by 1.5 to 2 eV in our tests of three dioxides.", "With spin–orbit coupling a gap in r²SCAN+rVV10 is usually too narrow, so it needn't be nearer the real one than the gap without."], "caution": "Some of these results are doubtful; see the notes after them.", "structure": {"cell": {"a": 4.712, "b": 7.541, "c": 7.859, "alpha": 106.63, "beta": 102.88, "gamma": 89.78}, "sites": [["Pb", "2i", 0.1641, 0.3563, 0.3024], ["U", "2i", 0.3576, 0.1813, 0.7814], ["F", "2i", 0.017, 0.0588, 0.8438], ["F", "2i", 0.1015, 0.1848, 0.5261], ["F", "2i", 0.218, 0.4368, 0.9053], ["F", "2i", 0.2819, 0.55, 0.5932], ["F", "2i", 0.3149, 0.6782, 0.2801], ["F", "2i", 0.4078, 0.8056, 0.9571], ["F", "2i", 0.4804, 0.9211, 0.6575]], "relaxed_in": "r²SCAN+rVV10", "starting_structure": "a guess, made by putting other elements into another crystal's structure, and relaxing or resizing it with learned potentials"}, "values": {"magnetic_order": "ferromagnetic", "kind_of_order_is_decided_in_this_method": false, "net_moment_μB_per_formula_unit": 1.0, "magnetisation_T": 0.09, "site_moments_μB": {"U": 0.87}, "with_spin_orbit": {"sizes_of_spin_moments_μB": {"U": 0.81}, "net_spin_moment_μB_per_formula_unit": 0.94}, "without_it_on_the_same_k_points": {"sizes_of_spin_moments_μB": {"U": 0.87}, "net_spin_moment_μB_per_formula_unit": 1.0}, "list_of_orders": [{"order": "parallel spins", "energy_meV_per_magnetic_atom": 0}, {"order": "spins opposed in none of the U–U pairs at 4.71 Å, all at 4.94 Å, none at 4.95 Å and none at 5.02 Å", "energy_meV_per_magnetic_atom": 0.0}, {"order": "spins opposed in none of the U–U pairs at 4.71 Å, none at 4.94 Å, none at 4.95 Å and all at 5.02 Å", "energy_meV_per_magnetic_atom": 0.0}, {"order": "spins opposed in none of the U–U pairs at 4.71 Å, none at 4.94 Å, all at 4.95 Å and none at 5.02 Å", "energy_meV_per_magnetic_atom": 0.0}, {"order": "spins opposed in all of the U–U pairs at 4.71 Å, none at 4.94 Å, all at 4.95 Å and none at 5.02 Å", "energy_meV_per_magnetic_atom": 0.2}]}, "ground_state": {"method": "r²SCAN+rVV10", "program": "dft", "energy_above_hull_meV_per_atom": 0}, "notes_on_the_results": {"notes": ["By their coarse meshes of k-points, the list's energies can be several meV off.", "The lowest orders that were compared lie within 1 meV per magnetic atom of each other, so in this method the crystal would order only below about 10 K, if at all, unless other pairs of spins couple more strongly.", "The magnetic order is undecided, since the lowest states are too close to rank with confidence. One of them has opposed spins and no net moment, and the values are for another.", "This is the lowest state found from 17 collinear starts. The list's distances and energies, per U, are from rougher runs with fewer k-points, on the structure relaxed from parallel spins. The list leaves out further states, from +0.1 up."]}}